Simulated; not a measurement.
{"formula": "RbKNa2I4", "space_group": "P2/m", "property": "electric field gradients and quadrupole couplings", "method": {"name": "r²SCAN+rVV10", "program": "dft", "known_error": "In our tests on 74 crystals, 83 quadrupole couplings of various elements lay typically 10% from the measured ones, and within 25% four times in five, though small ones can be far off."}, "notes": ["The gradients are for atoms at rest. Vzz is the tensor's principal value of largest size. A coupling is the size of eQVzz/h, for the isotope's tabulated quadrupole moment Q (Stone, IAEA, INDC(NDS)-0833, 2021). A site's number counts its element's sites in the structure's order.", "Spin–orbit coupling is left out, which can move the gradients at and beside I. In our tests it moved some heavy elements' by next to nothing, and Bi's in Bi₂Se₃ by over half.", "The remaining notes are on the crystal's structure and ground state.", "The gap of a halide in r²SCAN+rVV10 is typically 25 to 35% too narrow, by our tests.", "With spin–orbit coupling a gap in r²SCAN+rVV10 is usually too narrow, so it needn't be nearer the real one than the gap without."], "values": {"sites": {"Rb": {"Vzz_1e21_V_per_m2": -1.6, "asymmetry": 0.28, "isotope": "87Rb", "quadrupole_coupling_size_MHz": 5.17, "highest_NQR_line_MHz": 2.62}, "K": {"Vzz_1e21_V_per_m2": -0.65, "asymmetry": 0.21, "isotope": "39K", "quadrupole_coupling_size_MHz": 0.944, "highest_NQR_line_MHz": 0.475}, "Na1": {"Vzz_1e21_V_per_m2": 0.138, "asymmetry": 0.37, "isotope": "23Na", "quadrupole_coupling_size_MHz": 0.347, "highest_NQR_line_MHz": 0.177}, "Na2": {"Vzz_1e21_V_per_m2": 0.127, "asymmetry": 0.39, "isotope": "23Na", "quadrupole_coupling_size_MHz": 0.319, "highest_NQR_line_MHz": 0.163}, "I1": {"Vzz_1e21_V_per_m2": -1.81, "asymmetry": 0.26, "Vzz_axis": "along its bonds to Na and Rb", "isotope": "127I", "quadrupole_coupling_size_MHz": 30.1, "highest_NQR_line_MHz": 8.92}, "I2": {"Vzz_1e21_V_per_m2": 1.83, "asymmetry": 0.54, "Vzz_axis": "along its bonds to K and Na", "isotope": "127I", "quadrupole_coupling_size_MHz": 30.4, "highest_NQR_line_MHz": 8.67}}}, "structure": {"cell": {"a": 8.238, "b": 4.749, "c": 8.414, "beta": 109}, "sites": [["Rb", "1a", 0, 0, 0], ["K", "1e", 0.5, 0.5, 0], ["Na", "1f", 0, 0.5, 0.5], ["Na", "1g", 0.5, 0, 0.5], ["I", "2m", 0.2459, 0, 0.7221], ["I", "2n", 0.2659, 0.5, 0.282]], "relaxed_in": "r²SCAN+rVV10", "starting_structure": "a calculated one from the Alexandria database"}, "ground_state": {"method": "r²SCAN+rVV10", "program": "dft", "energy_above_hull_meV_per_atom": 16, "magnetic_order": "none"}, "notes_on_the_results": {"notes": ["By Löwdin's projections, I1's p orbital along the axis of Vzz holds 1.91 electrons, and the two across it 1.91 each on average; I2's p orbital along the axis of Vzz holds 1.91 electrons, and the two across it 1.91 each on average. These counts move charge from anions to cations, so they compare only between sites with like neighbours, and to about 0.03 electron. In our tests an imbalance of under 0.2 electron followed the gradient poorly."]}, "run_times": {"this_property": ["r²SCAN+rVV10 single point with electric field gradients (8 atoms, 120 k-points): 31 s on 4 vCPUs (Intel Xeon).", "r²SCAN+rVV10 single point (8 atoms, 120 k-points): 42 s on 4 vCPUs (Intel Xeon).", "Together these used 4.9 vCPU-minutes."]}}